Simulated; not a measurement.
{"material": "amorphous In₈₁Zn₁₂Al₇ oxide", "nominal_atomic_percent": {"Al": 2.87, "In": 33.2, "O": 59.02, "Zn": 4.92}, "how_its_cells_were_made": "The learned potential PET-MAD-S 1.6 cooled 6 melts of about 100 atoms (starting temperature 3100 to 3500 K) at 70 to 610 K/ps, with its pressure corrected to DFT's, to 45% of their starting temperature, and then to 300 K in a few ps. VASP, in r²SCAN+rVV10 without spin, then relaxed each glass's atoms and volume at 0 K. Springs kept the hot anions from pairing. So fast a quench leaves more disorder than a real glass has, and the composition may really crystallise or unmix.", "cell": "Number 2 of 6. One cell's values scatter about the glass's.", "atoms_in_the_cell": {"Al": 3, "In": 33, "O": 59, "Zn": 5}, "structure": {"method": "A learned potential's quench, last relaxed in r²SCAN+rVV10 by our DFT code.", "cubic_cell_side_angstrom": 10.901, "positions_angstrom": {"Al": [[4.33, 2.61, 6.78], [0.19, 2.75, 5.93], [9.02, 5.17, 5.53]], "In": [[6.14, 3.09, 4.12], [3.77, 5.85, 4.93], [2.9, 10.01, 7.46], [5.6, 8.4, 6.85], [8.91, 5.97, 2.2], [5.99, 8.55, 2.76], [8.31, 0.34, 10.8], [5.86, 0.03, 5.04], [0.34, 10.27, 9.25], [7.71, 3.08, 1.09], [4.3, 3.59, 1.11], [3.76, 5.62, 8.96], [5.7, 0.44, 8.46], [0.7, 7.42, 6.92], [0.27, 10.52, 5.52], [3.08, 9.3, 4.08], [0.06, 8.71, 2.11], [5.3, 0.55, 1.29], [3.52, 6.79, 1.7], [2.79, 9.73, 0.42], [8.06, 1.78, 6.7], [2.75, 2.11, 9.45], [0.79, 5.41, 3.95], [8.63, 8.61, 8.09], [6.39, 5.39, 6.91], [1.27, 4.37, 0.98], [0.39, 1.29, 1.24], [8.56, 0.06, 3.21], [2.83, 1.95, 3.81], [0.4, 6.62, 10.05], [9.02, 8.01, 4.86], [6.41, 6.1, 10.88], [10.19, 2.94, 9.32]], "O": [[9.81, 9.1, 6.43], [8.94, 9.86, 1.37], [4.81, 9.15, 0.98], [10.03, 7.31, 0.75], [5.96, 5.07, 8.95], [2.72, 5.24, 3.11], [7.88, 4.1, 6.31], [3.4, 3.76, 7.78], [1.8, 6.21, 8.41], [9.92, 6.38, 6.36], [7.23, 7.35, 1.64], [7.77, 3.78, 3.03], [1.79, 2.94, 5.28], [10.61, 8.06, 8.76], [5.92, 2.76, 10.9], [4.78, 9.4, 8.45], [5.97, 2.38, 7.5], [1.82, 8.84, 5.88], [8.3, 2.31, 8.73], [5.09, 4.29, 5.48], [4.89, 10.42, 3.21], [4.39, 7.52, 3.73], [0.25, 3.39, 7.54], [6.34, 10.81, 10.32], [1.83, 6.33, 0.62], [4.5, 6.97, 10.37], [4.56, 6.55, 6.88], [8.2, 6.14, 4.27], [0.7, 10.21, 0.66], [4.69, 2.36, 2.69], [3.01, 3.95, 10.45], [9.98, 1.4, 5.87], [1.92, 2.58, 1.9], [0.83, 1.54, 9.96], [7.35, 7.39, 6.78], [10.55, 4.53, 2.34], [4.35, 9.67, 5.81], [6.96, 10.64, 6.94], [8.1, 5.0, 0.42], [7.26, 1.06, 1.8], [4.51, 1.74, 5.25], [9.19, 10.39, 9.15], [1.09, 0.13, 7.41], [5.13, 5.39, 1.6], [10.26, 4.04, 4.95], [2.2, 9.33, 9.38], [0.01, 4.59, 10.25], [3.75, 1.14, 7.89], [3.55, 0.81, 0.14], [7.33, 7.94, 9.71], [2.28, 8.59, 2.21], [9.43, 2.09, 0.31], [10.14, 9.67, 3.85], [1.9, 0.12, 4.09], [10.55, 7.1, 3.46], [1.82, 5.89, 5.71], [7.32, 9.37, 4.17], [7.38, 1.45, 4.68], [10.16, 1.39, 2.96]], "Zn": [[6.64, 3.27, 9.15], [9.59, 3.1, 3.36], [8.43, 8.32, 0.34], [1.69, 4.59, 7.2], [5.53, 8.75, 10.12]]}}, "density": {"method": "The volume that VASP's r²SCAN+rVV10 gave after the learned potential's quench.", "known_error": "It was 4% from the measured density (root mean square) in 45 oxide glasses and dense films.", "g_per_cm3": 6.59}, "thermal_conductivity": {"method": "Calculated by the harmonic theory of Allen and Feldman, in r²SCAN+rVV10 without spin, by our plane-wave PAW DFT code. That relaxed the cell's atoms again at its volume, to 0.003 eV/Å, and found its force constants by perturbation theory, at 500 eV and Γ. They were interpolated to 4×4×4 wavevectors, with the long-ranged forces of the Born charges. A mode's diffusivity sums its couplings to the others by the heat flux, and we gave that sum's delta function a Gaussian's standard deviation of 1 meV, which is four spacings of the lower half of the modes. The modes have Bose–Einstein statistics, and the structure is frozen at every temperature. Anharmonicity, the long free paths of sound waves, any electrons' heat and a film's interfaces are left out.", "known_error": "It usually reads low, and it failed its check on films. For about 55 bulk oxide glasses at room temperature, it gave a median 0.8 of the measured value, and 0.65 to 1.1 for eight in ten. About a quarter of those were measured as diffusivities, which we multiplied by our own heat capacities. For 19 oxide and nitride films the median was 0.8 too, but that range was 0.5 to 1.6, and it predicted the changes between one laboratory's films no better than assuming none. In–Zn and In–Ga–Zn oxides read 0.45 to 0.75, and no oxide of Hf or Zr could be checked. Other temperatures are nearly unchecked, and the cold values can be much lower still, as Si₃N₄'s was at 100 K.", "cautions": ["Some of these results are doubtful; see the notes after them."], "at_300_k_w_per_m_k": 0.799, "along_x_y_and_z_at_300_k_w_per_m_k": [0.825, 0.788, 0.784], "by_temperature_w_per_m_k": {"100 K": 0.458, "150 K": 0.596, "200 K": 0.691, "250 K": 0.755, "300 K": 0.799, "400 K": 0.851, "500 K": 0.879, "600 K": 0.896}, "notes_on_the_results": {"cautions": ["In this cell, the Bragg reflections are near or over our limit for a glass, so there may be some crystalline order."]}}, "dielectric_response": {"method": "Perturbation theory in r²SCAN+rVV10 by our DFT code, on a shifted 2×2×2 mesh, with the ions' part from the harmonic modes at Γ. One soft mode can dominate that part in a cell.", "known_error": "These weren't themselves checked against measurements. In 356 oxide cells both constants were a median 2% above those of a method in VASP, whose static constant erred by about 25% against measured oxides. That one was 1.6 to 1.8 times too high for five of nine films with much La or Zr, and only 0.4 to 0.6 of the four highest measured constants, those of Nb₂O₅, SrTa₂O₆, LaLuO₃ and a bismuth borate.", "electronic_dielectric_constant": 4.46, "static_dielectric_constant": 15.9, "mean_born_charges_e": {"Al": 2.81, "In": 3.24, "O": -2.13, "Zn": 2.08}}, "notes_on_the_results": {"remarks": ["3 of the 6 melts showed Bragg peaks at first, and ended amorphous only when cooled again, faster."]}, "run_times": ["r²SCAN+rVV10 relaxation, perturbation theory with a field and Allen–Feldman sums in our DFT code (100 atoms): 651 s on 16 vCPUs (AMD EPYC)."]}